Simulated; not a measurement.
{"title": "A matched pair for the selective deposition of Co: Co(iPr-amd)₂, with no inhibitor, on TiN(100) and on SiO₂", "precursor": "Co(iPr-amd)₂ [bis(N,N'-diisopropylacetamidinato)cobalt]", "co-reactant": "H₂ [hydrogen]", "series": ["Selective deposition: Co(iPr-amd)₂ [bis(N,N'-diisopropylacetamidinato)cobalt], with no inhibitor, on two surfaces. The first is each member in turn, and the second is amorphous SiO₂ with 4.1 OH per nm²", "Selective deposition: each precursor, with no inhibitor, on two surfaces. The first is bare TiN(100), and the second is amorphous SiO₂ with 4.1 OH per nm²"], "method": "Plane-wave PAW DFT, on periodic slabs. Learned potentials quenched any glass and proposed the poses and paths, and r²SCAN+rVV10 refined the lowest, so it gives the structures, bond lengths and charges. The other functionals' energies are single points on those structures, with hybrids only where the slab has a gap. A lower pose or path may exist, and only a few sorts of first reaction were searched.", "known_errors": "Such calculations failed our test of whether they predict a measured selectivity. A kinetic rule, which we fixed beforehand, turned their energies into a call of growth on one surface, on the other, or with no selectivity. It was right for 22 of 50 published cases (44%), where always saying “no selectivity” is right for 25. Of the 25 selective cases it got 6 and had 3 backwards, and it called 9 of the other 25 selective. Where all the functionals agreed it was right for 19 of 38. On 24 further cases it got 11, as does that same guess. This tests the slabs, the energies and that rule together, and says nothing of any one energy's accuracy. The simpler comparisons of rates that are given here weren't tested themselves, and neither they nor the methods' agreement should be read as a forecast of whether or where a film grows. Each surface is one small, ideal patch, which is taken to stay as it is. A rate is that of the most reactive site that was found, however scarce, so a face with few such sites can seem as reactive as one with many. Steps, grain boundaries, dirt, later reactions, the precursor's decomposition in the gas and the growth of nuclei are left out, so a ratio of first steps' rates isn't a film's selectivity. This method's transition states missed our check against measurements: r²SCAN+rVV10 put 18 of 19, mostly of small molecules on silicon and metals, lower against the gas than experiments do, and was off by 0.38 eV on average (76% of their mean size, or 3.7 decades in a rate at 250 °C), and rev-vdW-DF2 by 0.30 eV (59%). A second check judged r²SCAN+rVV10's mean errors by pass marks that we fixed beforehand. Its measurements are mostly of small molecules, and its desorptions mostly of weakly bound ones, near 200 K. The 55 free-energy barriers to desorption from metals were 22% off, mostly too high, which passes, but is no better than guessing one value for all (rev-vdW-DF2 was 30% off, mostly too low, and misses). Without Au and Ag r²SCAN+rVV10's error is 32%, which would miss. The 31 on bare oxides and graphite were 18% off, which passes (rev-vdW-DF2 was 29% off, and misses). The 20 prefactors of desorption were 1.5 decades off, mostly too high, which only just passes, but is no better than guessing one value for all. The 16 free-energy barriers to a first reaction on metals were 26% off, mostly too low, which misses (rev-vdW-DF2 was 26% off, mostly too low, and misses). The 14 free-energy barriers to a layer's decomposition on metals were 51% off, mostly too high, which misses, and is no better than guessing one value for all (rev-vdW-DF2 was 50% off, and misses). The worst was four times too high, in a perfect layer that left its fragments no free site, and 3 more layers gave no value. The 10 chances that a precursor reacts at a collision were 4.2 decades off, too high in 8, which misses, and is no better than guessing one value for all (rev-vdW-DF2 was 4.0 decades off, too high in 8, and misses). About half of those references are our estimates from the dose that saturates a face, whereas the calculation is for its best site. The 12 chances that H₂ or CH₄ reacts at a collision with a metal were 1.6 decades off, too high in 12, which passes (rev-vdW-DF2 was 1.0 decades off, too high in 10, and passes). The 43 full layers' densities were 27% off, which misses. On metals the outcome was right for 42 of 43 molecules that react on heating, and 18 of 27 that leave whole, which misses. Another 5 of its slowest cases hadn't ended. No rate was checked for a precursor of Mo, Ru or Hf, on a native oxide, or for any precursor on a layer. The SiO₂ slab isn't in its lowest form. The values here count from the slab as it was prepared, unless they say otherwise.", "definitions": "Energies are electronic ones, in eV, with no zero-point term. A binding energy, a top and a reaction energy count from the surface and the molecule apart, and are negative where they lie lower. A reaction's top is its highest saddle, or what stands in for one, and its products may lie higher still. Its barrier is that top above the whole molecule's bound state, as it's given. No barrier was searched between that state and the gas or a path's start, so the desorption barrier is taken as the binding's size. A reaction's values are those of the site where its path was followed, and its product may lie lower at another. A table of the fastest reaction's rates takes each method's own fastest at each temperature. A star marks what is bound to the surface, and ·H a molecule or ligand that has taken up a hydrogen.", "rates": {"about": "Rates are by transition-state theory, from each named method's energies on r²SCAN+rVV10's structures, with a value for each temperature. The spread is the range of the methods' logarithms. rev-vdW-DF2 and optB88-vdW are close kin, so their agreement shows little. Gases are ideal, with their translation, rigid rotation, symmetry number and spin. Calculated vibrations are r²SCAN+rVV10's harmonic ones, of the whole molecule and of the surface's light atoms that it engages. A small imaginary one counts as real, and any under 50 cm⁻¹ is raised to that. Estimated vibrations come from a rule of ours, which turns a gas's rigid motions into soft vibrations and is fitted to calculated ones, so their prefactors are only typical ones. On 919 calculated states, most of them outside that fit, it misses the free energy's thermal part by 12% on average (about 13-fold in a rate at 280 °C), and by far more with bulky ligands, so it's shifted to match a like calculated state where there is one. Every site is taken to cover 0.2 nm², to match the calculated one, to ignore its neighbours and to trap each molecule that strikes it while it's empty. Desorption follows from that by detailed balance. “At once” marks a constant over kT/h, about 10¹³ s⁻¹, where this theory fails and no spread is given. A reaction's rate is how fast an unreacted site is converted for good, if that were its only reaction. A product can fall back until its by-product leaves, or until a further step uses it up, which is assumed to take a second. Only the time that a site spends unreacted is counted, so a rate can exceed that step's. An H atom that splits off an arriving molecule on a metal is assumed not to return. The rate includes the wait for a molecule, so it can't exceed the collisions, and methods that all reach that limit may still differ on the barrier. Tunnelling, other conformers and a weakly bound molecule's free gliding are left out, so the spread isn't the whole error. These are single steps on an ideal face, and not rates of growth.", "celsius": [150, 250, 350], "pressures_Pa": {"precursor": 10, "co-reactant": 100}}, "surfaces": {"TiN(100)": {"is": "bare TiN(100)", "work_function_eV": {"r²SCAN+rVV10": 2.78}}, "SiO₂": {"is": "amorphous SiO₂ with 4.1 OH per nm²", "note": "This is one patch of 1.5 nm² of one glass, whose sites differ from each other and from other patches'. It has strained small rings, and hollows about 5 Å deep.", "slab's_band_edges_from_the_vacuum_eV": {"r²SCAN+rVV10": {"highest_filled": -8.15, "lowest_empty": -1.93}, "HSE06-D3(BJ)": {"highest_filled": -9.09, "lowest_empty": -1.75}}}}, "precursor_on_the_clean_surfaces": {"TiN(100)": {"cell": "1.78 nm², 160 atoms before the gas, 3×3 k-points and 510 eV", "doubts": ["Some of these results are doubtful; see the notes after them."], "whole_molecule": {"held_by": "1 bond between its Co and the face's N and 2 bonds between its N and the face's Ti", "shortest_distances_Å": {"its Co to the face's N": 1.92, "its N to the face's Ti": 2.19}, "its_most_stretched_bond": "Co–N, by 33%", "bader_charge_of_the_bound_molecule_e": -0.57, "binding_energy_eV": {"r²SCAN+rVV10": -2.99, "rev-vdW-DF2": -2.87, "optB88-vdW": -3.27, "spread": "0.40 eV (13%)"}, "vibrations": "calculated", "desorption": {"log10_prefactor_per_second_at_250_C": 23.5, "log10_rate_constant_per_second": {"r²SCAN+rVV10": [-11.2, -4.5, 0.0], "rev-vdW-DF2": [-9.7, -3.3, 1.0], "optB88-vdW": [-14.5, -7.2, -2.3], "spread": [4.8, 3.9, 3.3]}}}, "fastest_reaction_by_r²SCAN+rVV10_at_250_C": {"equation": "Co(iPr-amd)₂ → C₁₆H₃₃CoN₄* + H*, by C–H scission, with the H going to the face's N", "doubts": ["Some of these results are doubtful; see the notes after them."], "sort": "scission of one of its C–H bonds at the face's N", "lengths_at_its_top_Å": {"C–H, parting": 1.53, "H–N, forming": 1.21}, "bader_charge_of_the_gas's_atoms_at_its_end_e": -0.88, "reaction_energy_eV": {"r²SCAN+rVV10": -1.68, "rev-vdW-DF2": -1.78, "optB88-vdW": -2.1, "spread": "0.42 eV (25%)"}, "vibrations": "calculated", "log10_prefactor_per_second_at_250_C": 11.4, "notes_on_the_results": {"doubts": ["By r²SCAN+rVV10 at 250 °C its product mostly falls back, so its rate rests on the assumed further step, and would be higher if that is quicker."]}}, "notes_on_the_results": {"doubts": ["The bound molecule has a bond far longer than in the gas (Co–N, by 33%), so it's only loosely called whole."]}}}, "co_reactant_on_the_clean_surface": {"TiN(100)": {"cell": "1.16 nm², 104 atoms before the gas, 3×3 k-points and 510 eV", "whole_molecule": {"held_by": "no bond or hydrogen bond, going by distances", "shortest_distances_Å": {"its H to the face's Ti": 2.24}, "bader_charge_of_the_bound_molecule_e": -0.02, "binding_energy_eV": {"r²SCAN+rVV10": -0.18, "rev-vdW-DF2": -0.12, "optB88-vdW": -0.13, "spread": "0.06 eV (33%)"}, "vibrations": "calculated", "desorption": {"log10_rate_constant_per_second": {"r²SCAN+rVV10": ["at once", "at once", "at once"], "rev-vdW-DF2": ["at once", "at once", "at once"], "optB88-vdW": ["at once", "at once", "at once"]}}}, "fastest_reaction_by_r²SCAN+rVV10_at_250_C": {"equation": "H₂ → H* + H*, on the face's metal atoms", "doubts": ["Some of these results are doubtful; see the notes after them."], "sort": "scission of its H–H bond on the face's metal atoms", "lengths_at_its_top_Å": {"H–H, parting": 1.4}, "bader_charge_of_the_gas's_atoms_at_its_end_e": -1.01, "barrier_eV": {"r²SCAN+rVV10": 1.18, "rev-vdW-DF2": 1.27, "optB88-vdW": 1.26, "spread": "0.09 eV (8%)"}, "top_eV": {"r²SCAN+rVV10": 1.01, "rev-vdW-DF2": 1.16, "optB88-vdW": 1.13, "spread": "0.15 eV (15%)"}, "reaction_energy_eV": {"r²SCAN+rVV10": 0.34, "rev-vdW-DF2": 0.64, "optB88-vdW": 0.52, "spread": "0.30 eV (88%)"}, "vibrations": "calculated", "log10_prefactor_per_second_at_250_C": 12.2, "notes_on_the_results": {"doubts": ["By r²SCAN+rVV10 at 250 °C its H could return within a second, so its rate holds only if that H is carried off."]}}, "log10_rate_of_the_fastest_reaction_per_site_per_second": {"r²SCAN+rVV10": [-7.3, -5.1, -3.6], "rev-vdW-DF2": [-9.1, -6.6, -4.8], "optB88-vdW": [-8.8, -6.3, -4.6], "spread": [1.8, 1.5, 1.2]}, "other_reactions": [{"equation": "H₂ → H* + H*, with one H going to the face's N", "r²SCAN+rVV10": {"top_eV": 0.68, "reaction_energy_eV": 0.59}, "notes_on_the_results": {"doubts": ["At 250 °C its product mostly falls back."]}}]}}, "run_times": {"about": "Measured hours of all the calculations that this pair draws on, most of which other records share. A card is a GPU.", "programs": ["dft", "dft", "PET-MAD-S 1.6.0", "dft-python", "simple-dftd3 1.7"], "r²SCAN+rVV10": {"core_hours": 6547.21}, "rev-vdW-DF2": {"core_hours": 57.11}, "optB88-vdW": {"core_hours": 65.5}, "HSE06-D3(BJ)": {"core_hours": 35.01}, "ωB97M-V": {"core_hours": 84.38, "card_hours": 0.01}, "searches, and other runs": {"core_hours": 400.39, "card_hours": 0.05}}}